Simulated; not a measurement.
{"formula": "ScSnTe3", "space_group": "P2_1/m", "property": "Bader charges", "method": {"name": "r²SCAN+rVV10, with Bader's analysis of the density", "program": "our DFT code", "known_error": "In our tests on over 100 crystals, our DFT code's and VASP's mean charges of an element differed by 0.01 e in the median, and by about 0.3 e at most, in perchlorates, where our DFT code's match a calculation with all the electrons."}, "notes": ["Sites are numbered by element in the order of the structure's list, and are given only where an element's atoms differ by 0.05 e or more.", "A Bader charge is not an oxidation state: in a salt it's usually smaller, and in an alloy it also counts how the atoms share the space.", "Our own script averages the atoms' charges, and gives any maximum of the density on a bond between two like atoms of a non-metal or metalloid to those atoms.", "Electrons between the atoms, as in an electride, count as an atom's unless the density has a maximum there.", "The values leave out spin–orbit coupling."], "values": {"mean_charges_e": {"Sc": 1.67, "Sn": 0.77, "Te": -0.81}, "charges_of_unlike_sites_e": {"Te1": -0.59, "Te2": -1.02, "Te3": -0.82}, "mean_basin_volumes_Å3": {"Sc": 12.0, "Sn": 23.1, "Te": 40.8}}, "structure": {"cell": {"a": 7.275, "b": 4.24, "c": 10.351, "beta": 99.77}, "sites": [["Sc", "2e", 0.1247, 0.25, 0.1431], ["Sn", "2e", 0.2839, 0.25, 0.5282], ["Te", "2e", 0.513, 0.25, 0.3054], ["Te", "2e", 0.7521, 0.25, 0.0079], ["Te", "2e", 0.9526, 0.25, 0.6655]], "relaxed_in": "r²SCAN+rVV10", "starting_structure": "a calculated one from the Alexandria database"}, "ground_state": {"method": "r²SCAN+rVV10", "program": "our DFT code", "energy_above_hull_meV_per_atom": 76, "magnetic_order": "none"}, "run_times": {"this_property": ["Our DFT code, r²SCAN+rVV10 single point with Bader charges (10 atoms, 294 k-points): 38 s on 16 vCPUs (Intel Xeon)."]}}